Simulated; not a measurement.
{"material": "amorphous Ga₂Ge₂O₇ on 4H-SiC", "family": "amorphous insulators on GaN and silicon carbide", "design": {"channel": "4H-SiC", "host": "Ge", "guest": "Ga", "share": 0.5, "nitrogen": 0}, "what": "one periodic stack of amorphous Ga₂Ge₂O₇ and 4H-SiC(0001), with two interfaces", "formula": "Ga20C120Ge20H24O82Si120", "method": "Quenched from the melt with the learned potential PET-MAD, and partly relaxed in r²SCAN with the channel's inner planes held. The barriers use this stack's line-up, HSE06 edges for the channel, and dielectric-dependent PBE0 edges for the vibrating glass. The channel is two mirrored halves, whose backs are capped with hydrogen and face each other across a gap.", "check_against_measurements": {"summary": "Barriers for holes were compared with 18 photoemission values from three groups, mostly of simple oxides on GaN. A change of insulator within one group's values was 0.63 eV off, against 1.03 eV for predicting no change, but among the metal oxides alone it was hardly better than predicting no change. Barriers for electrons failed the same check (1.6 eV off, no better than no change), and oxynitrides, the interface's own dipole and the other properties are unchecked.", "properties": {"barrier for holes": {"bar": "missed, with an error in a change of 0.63 eV, where 0.5 was allowed and predicting no change gives 1.03", "least_change_taken_as_resolved": "0.65 eV"}}, "failed": {"barrier for electrons": "an error in a change of 1.63 eV, against a bar of 0.50 and 1.60 for predicting no change"}}, "known_limit": "Against 12 measured cases on GaN and SiC, ten of this method's conduction edges were within about 0.8 eV, as often high as low. MgO's was about 3 eV too low, and that of an oxide of Al and Ti 1.5 eV too high. So a change in the barrier for electrons between insulators was no better than predicting none.", "caveats": ["By our own rule, a cell is partly crystallised if its cations' strongest Bragg peak is over half a perfect crystal's. Glassy ones have 0.15 to 0.4 of it, and some lie between.", "The hybrid's gaps of these glasses can miss those of real films by about 2 eV either way. Silica's is 9.9 eV against a measured 8.9 (Afanas'ev and Stesmans, 2000), and MgO's barriers on GaN are 2.3 eV for holes and 0.1 for electrons, against a measured 1.2 and 2.8 (Supardan and colleagues, 2019)."], "quench_ps": 14.1, "partly_crystallised": false, "strongest_bragg_peak_of_the_cations": 0.201, "barriers_ev": {"electrons": -0.8, "holes": 3.365}, "r2scan_gap_at_one_k_point_ev": 1.553, "largest_force_left_ev_angstrom": 0.067, "structure_from_learned_potential": {"lattice_angstrom": [[9.228, 5.328, 0.0], [-9.228, 5.328, 0.0], [0.0, 0.0, 47.06]], "sites_fractional": [["Si", 0.0004, 0.5048, 0.5829], ["Si", 0.1716, 0.8362, 0.5844], ["Si", 1.0, 0.0035, 0.5823], ["Si", 0.1652, 0.3365, 0.5806], ["Si", 0.3347, 0.6685, 0.5814], ["Si", 0.3308, 0.1685, 0.5815], ["Si", 0.4989, 0.5028, 0.5808], ["Si", 0.6674, 0.8373, 0.5831], ["Si", 0.4994, 0.0034, 0.583], ["Si", 0.665, 0.3385, 0.5827], ["Si", 0.828, 0.6669, 0.5831], ["Si", 0.8332, 0.1755, 0.5843], ["C", 0.1678, 0.6703, 0.5693], ["C", 0.333, 0.0025, 0.5691], ["C", 0.1649, 0.1677, 0.568], ["C", 0.3329, 0.5014, 0.5679], ["C", 0.5022, 0.838, 0.5691], ["C", 0.4984, 0.335, 0.5689], ["C", 0.6657, 0.6706, 0.5683], ["C", 0.8336, 0.0051, 0.5703], ["C", 0.6651, 0.1708, 0.5698], ["C", 0.8317, 0.5032, 0.569], ["C", 0.0005, 0.8343, 0.5711], ["C", 0.9994, 0.3373, 0.5687], ["Si", 0.1666, 0.6674, 0.5293], ["Si", 0.3332, 1.0, 0.5291], ["Si", 0.166, 0.1664, 0.5284], ["Si", 0.3332, 0.5003, 0.5284], ["Si", 0.5008, 0.8344, 0.5291], ["Si", 0.5, 0.3334, 0.5288], ["Si", 0.6666, 0.6675, 0.5287], ["Si", 0.8332, 0.0012, 0.5295], ["Si", 0.6665, 0.1675, 0.5295], ["Si", 0.8329, 0.5005, 0.5292], ["Si", 0.0002, 0.8331, 0.5297], ["Si", 0.9994, 0.3339, 0.529], ["C", 0.1667, 0.5, 0.5156], ["C", 0.3333, 0.8333, 0.5156], ["C", 0.1667, 1.0, 0.5156], ["C", 0.3333, 0.3333, 0.5156], ["C", 0.5, 0.6667, 0.5156], ["C", 0.5, 0.1667, 0.5156], ["C", 0.6667, 0.5, 0.5156], ["C", 0.8333, 0.8333, 0.5156], ["C", 0.6667, 1.0, 0.5156], ["C", 0.8333, 0.3333, 0.5156], ["C", 0.0, 0.6667, 0.5156], ["C", 0.0, 0.1667, 0.5156], ["Si", 0.1667, 0.5, 0.4753], ["Si", 0.3333, 0.8333, 0.4753], ["Si", 0.1667, 1.0, 0.4753], ["Si", 0.3333, 0.3333, 0.4753], ["Si", 0.5, 0.6667, 0.4753], ["Si", 0.5, 0.1667, 0.4753], ["Si", 0.6667, 0.5, 0.4753], ["Si", 0.8333, 0.8333, 0.4753], ["Si", 0.6667, 1.0, 0.4753], ["Si", 0.8333, 0.3333, 0.4753], ["Si", 0.0, 0.6667, 0.4753], ["Si", 0.0, 0.1667, 0.4753], ["C", 0.1667, 0.6667, 0.4619], ["C", 0.3333, 0.0, 0.4619], ["C", 0.1667, 0.1667, 0.4619], ["C", 0.3333, 0.5, 0.4619], ["C", 0.5, 0.8333, 0.4619], ["C", 0.5, 0.3333, 0.4619], ["C", 0.6667, 0.6667, 0.4619], ["C", 0.8333, 0.0, 0.4619], ["C", 0.6667, 0.1667, 0.4619], ["C", 0.8333, 0.5, 0.4619], ["C", 0.0, 0.8333, 0.4619], ["C", 0.0, 0.3333, 0.4619], ["Si", 0.1667, 0.6667, 0.4218], ["Si", 0.3333, 0.0, 0.4218], ["Si", 0.1667, 0.1667, 0.4218], ["Si", 0.3333, 0.5, 0.4218], ["Si", 0.5, 0.8333, 0.4218], ["Si", 0.5, 0.3333, 0.4218], ["Si", 0.6667, 0.6667, 0.4218], ["Si", 0.8333, 0.0, 0.4218], ["Si", 0.6667, 0.1667, 0.4218], ["Si", 0.8333, 0.5, 0.4218], ["Si", 0.0, 0.8333, 0.4218], ["Si", 0.0, 0.3333, 0.4218], ["C", 1.0, 0.5, 0.4086], ["C", 0.1667, 0.8333, 0.4086], ["C", 0.0, 0.0, 0.4086], ["C", 0.1667, 0.3333, 0.4086], ["C", 0.3333, 0.6667, 0.4086], ["C", 0.3333, 0.1667, 0.4086], ["C", 0.5, 0.5, 0.4086], ["C", 0.6667, 0.8333, 0.4086], ["C", 0.5, 1.0, 0.4086], ["C", 0.6667, 0.3333, 0.4086], ["C", 0.8333, 0.6667, 0.4086], ["C", 0.8333, 0.1667, 0.4086], ["Si", 1.0, 0.5, 0.3683], ["Si", 0.1667, 0.8333, 0.3683], ["Si", 0.0, 0.0, 0.3683], ["Si", 0.1667, 0.3333, 0.3683], ["Si", 0.3333, 0.6667, 0.3683], ["Si", 0.3333, 0.1667, 0.3683], ["Si", 0.5, 0.5, 0.3683], ["Si", 0.6667, 0.8333, 0.3683], ["Si", 0.5, 1.0, 0.3683], ["Si", 0.6667, 0.3333, 0.3683], ["Si", 0.8333, 0.6667, 0.3683], ["Si", 0.8333, 0.1667, 0.3683], ["C", 0.1667, 0.6667, 0.3549], ["C", 0.3333, 0.0, 0.3549], ["C", 0.1667, 0.1667, 0.3549], ["C", 0.3333, 0.5, 0.3549], ["C", 0.5, 0.8333, 0.3549], ["C", 0.5, 0.3333, 0.3549], ["C", 0.6667, 0.6667, 0.3549], ["C", 0.8333, 0.0, 0.3549], ["C", 0.6667, 0.1667, 0.3549], ["C", 0.8333, 0.5, 0.3549], ["C", 0.0, 0.8333, 0.3549], ["C", 0.0, 0.3333, 0.3549], ["H", 0.1667, 0.6667, 0.3322], ["H", 0.3333, 0.0, 0.3322], ["H", 0.1667, 0.1667, 0.3322], ["H", 0.3333, 0.5, 0.3322], ["H", 0.5, 0.8333, 0.3322], ["H", 0.5, 0.3333, 0.3322], ["H", 0.6667, 0.6667, 0.3322], ["H", 0.8333, 0.0, 0.3322], ["H", 0.6667, 0.1667, 0.3322], ["H", 0.8333, 0.5, 0.3322], ["H", 0.0, 0.8333, 0.3322], ["H", 0.0, 0.3333, 0.3322], ["Si", 0.999, 0.5043, 0.001], ["Si", 0.1651, 0.8337, 0.9994], ["Si", 0.9919, 0.996, 0.9977], ["Si", 0.1665, 0.3351, 0.9989], ["Si", 0.3307, 0.6656, 0.9987], ["Si", 0.3364, 0.1712, 0.9981], ["Si", 0.4991, 0.4999, 0.0007], ["Si", 0.6649, 0.8312, 0.0008], ["Si", 0.5066, 0.0037, 0.9982], ["Si", 0.665, 0.3341, 0.0018], ["Si", 0.8319, 0.6661, 0.0013], ["Si", 0.835, 0.1707, 0.0021], ["C", 0.1664, 0.6689, 0.0136], ["C", 0.3355, 0.0016, 0.0108], ["C", 0.1637, 0.1642, 0.0108], ["C", 0.3329, 0.5009, 0.0132], ["C", 0.4981, 0.8335, 0.0123], ["C", 0.4982, 0.3335, 0.0145], ["C", 0.6662, 0.666, 0.014], ["C", 0.8318, 0.0001, 0.0137], ["C", 0.6664, 0.1677, 0.0142], ["C", 0.8327, 0.5005, 0.0142], ["C", 0.9992, 0.835, 0.0132], ["C", 0.0019, 0.3382, 0.0136], ["Si", 0.1668, 0.6671, 0.0534], ["Si", 0.334, 0.0004, 0.0524], ["Si", 0.1661, 0.1659, 0.0523], ["Si", 0.3331, 0.5001, 0.0532], ["Si", 0.4992, 0.8334, 0.0529], ["Si", 0.4991, 0.333, 0.0538], ["Si", 0.6665, 0.6664, 0.0538], ["Si", 0.8335, 0.9998, 0.0535], ["Si", 0.666, 0.1663, 0.0538], ["Si", 0.8335, 0.5001, 0.054], ["Si", 0.0001, 0.8342, 0.0533], ["Si", 0.0009, 0.3347, 0.0536], ["C", 0.1667, 0.5, 0.0668], ["C", 0.3333, 0.8333, 0.0668], ["C", 0.1667, 1.0, 0.0668], ["C", 0.3333, 0.3333, 0.0668], ["C", 0.5, 0.6667, 0.0668], ["C", 0.5, 0.1667, 0.0668], ["C", 0.6667, 0.5, 0.0668], ["C", 0.8333, 0.8333, 0.0668], ["C", 0.6667, 1.0, 0.0668], ["C", 0.8333, 0.3333, 0.0668], ["C", 0.0, 0.6667, 0.0668], ["C", 0.0, 0.1667, 0.0668], ["Si", 0.1667, 0.5, 0.107], ["Si", 0.3333, 0.8333, 0.107], ["Si", 0.1667, 1.0, 0.107], ["Si", 0.3333, 0.3333, 0.107], ["Si", 0.5, 0.6667, 0.107], ["Si", 0.5, 0.1667, 0.107], ["Si", 0.6667, 0.5, 0.107], ["Si", 0.8333, 0.8333, 0.107], ["Si", 0.6667, 1.0, 0.107], ["Si", 0.8333, 0.3333, 0.107], ["Si", 0.0, 0.6667, 0.107], ["Si", 0.0, 0.1667, 0.107], ["C", 0.1667, 0.6667, 0.1204], ["C", 0.3333, 0.0, 0.1204], ["C", 0.1667, 0.1667, 0.1204], ["C", 0.3333, 0.5, 0.1204], ["C", 0.5, 0.8333, 0.1204], ["C", 0.5, 0.3333, 0.1204], ["C", 0.6667, 0.6667, 0.1204], ["C", 0.8333, 0.0, 0.1204], ["C", 0.6667, 0.1667, 0.1204], ["C", 0.8333, 0.5, 0.1204], ["C", 0.0, 0.8333, 0.1204], ["C", 0.0, 0.3333, 0.1204], ["Si", 0.1667, 0.6667, 0.1605], ["Si", 0.3333, 0.0, 0.1605], ["Si", 0.1667, 0.1667, 0.1605], ["Si", 0.3333, 0.5, 0.1605], ["Si", 0.5, 0.8333, 0.1605], ["Si", 0.5, 0.3333, 0.1605], ["Si", 0.6667, 0.6667, 0.1605], ["Si", 0.8333, 0.0, 0.1605], ["Si", 0.6667, 0.1667, 0.1605], ["Si", 0.8333, 0.5, 0.1605], ["Si", 0.0, 0.8333, 0.1605], ["Si", 0.0, 0.3333, 0.1605], ["C", 1.0, 0.5, 0.1738], ["C", 0.1667, 0.8333, 0.1738], ["C", 0.0, 0.0, 0.1738], ["C", 0.1667, 0.3333, 0.1738], ["C", 0.3333, 0.6667, 0.1738], ["C", 0.3333, 0.1667, 0.1738], ["C", 0.5, 0.5, 0.1738], ["C", 0.6667, 0.8333, 0.1738], ["C", 0.5, 1.0, 0.1738], ["C", 0.6667, 0.3333, 0.1738], ["C", 0.8333, 0.6667, 0.1738], ["C", 0.8333, 0.1667, 0.1738], ["Si", 1.0, 0.5, 0.214], ["Si", 0.1667, 0.8333, 0.214], ["Si", 0.0, 0.0, 0.214], ["Si", 0.1667, 0.3333, 0.214], ["Si", 0.3333, 0.6667, 0.214], ["Si", 0.3333, 0.1667, 0.214], ["Si", 0.5, 0.5, 0.214], ["Si", 0.6667, 0.8333, 0.214], ["Si", 0.5, 1.0, 0.214], ["Si", 0.6667, 0.3333, 0.214], ["Si", 0.8333, 0.6667, 0.214], ["Si", 0.8333, 0.1667, 0.214], ["C", 0.1667, 0.6667, 0.2274], ["C", 0.3333, 0.0, 0.2274], ["C", 0.1667, 0.1667, 0.2274], ["C", 0.3333, 0.5, 0.2274], ["C", 0.5, 0.8333, 0.2274], ["C", 0.5, 0.3333, 0.2274], ["C", 0.6667, 0.6667, 0.2274], ["C", 0.8333, 0.0, 0.2274], ["C", 0.6667, 0.1667, 0.2274], ["C", 0.8333, 0.5, 0.2274], ["C", 0.0, 0.8333, 0.2274], ["C", 0.0, 0.3333, 0.2274], ["H", 0.1667, 0.6667, 0.2501], ["H", 0.3333, 0.0, 0.2501], ["H", 0.1667, 0.1667, 0.2501], ["H", 0.3333, 0.5, 0.2501], ["H", 0.5, 0.8333, 0.2501], ["H", 0.5, 0.3333, 0.2501], ["H", 0.6667, 0.6667, 0.2501], ["H", 0.8333, 0.0, 0.2501], ["H", 0.6667, 0.1667, 0.2501], ["H", 0.8333, 0.5, 0.2501], ["H", 0.0, 0.8333, 0.2501], ["H", 0.0, 0.3333, 0.2501], ["Ge", 0.398, 0.1254, 0.8619], ["O", 0.1417, 0.0162, 0.7083], ["O", 0.1201, 0.3585, 0.7722], ["Ge", 0.6369, 0.4861, 0.8369], ["Ge", 0.8797, 0.7405, 0.8894], ["Ga", 0.0042, 0.1682, 0.787], ["O", 0.6624, 0.8205, 0.9665], ["O", 0.1453, 0.2077, 0.666], ["O", 0.6272, 0.9608, 0.7462], ["O", 0.3402, 0.723, 0.7619], ["Ge", 0.6627, 0.0716, 0.7767], ["O", 0.7536, 0.0031, 0.9228], ["O", 0.5497, 0.3162, 0.8562], ["O", 0.8142, 0.0964, 0.7945], ["O", 0.0622, 0.9016, 0.817], ["O", 0.1473, 0.8218, 0.9644], ["O", 0.7806, 0.5949, 0.8658], ["Ge", 0.0775, 0.0169, 0.8447], ["O", 0.1674, 0.3263, 0.6153], ["O", 0.4861, 0.1114, 0.8909], ["Ga", 0.6423, 0.3011, 0.8934], ["Ge", 0.9441, 0.9098, 0.6973], ["O", 0.01, 0.0158, 0.6181], ["Ga", 0.1642, 0.3953, 0.7335], ["O", 0.2132, 0.7219, 0.8111], ["O", 0.9332, 0.8008, 0.6691], ["Ga", 0.1703, 0.4972, 0.9466], ["Ga", 0.3876, 0.5883, 0.8476], ["O", 0.7162, 0.3319, 0.7086], ["O", 0.8655, 0.9968, 0.6766], ["Ga", 0.8549, 0.3623, 0.6381], ["O", 0.045, 0.2232, 0.7152], ["O", 0.061, 0.0545, 0.7691], ["Ga", 0.3241, 0.8604, 0.7843], ["O", 0.343, 0.666, 0.6153], ["Ga", 0.8093, 0.8145, 0.6429], ["O", 0.5411, 0.4209, 0.8037], ["O", 0.4824, 0.7127, 0.7122], ["O", 0.2673, 0.8116, 0.7118], ["O", 0.9611, 0.9096, 0.8717], ["O", 0.983, 0.6901, 0.9126], ["Ge", 0.3466, 0.9204, 0.6418], ["Ge", 0.0894, 0.3143, 0.8511], ["O", 0.4929, 0.38, 0.6664], ["O", 0.9635, 0.9743, 0.9627], ["O", 0.0933, 0.4744, 0.9128], ["O", 0.3334, 0.3876, 0.7192], ["Ga", 0.483, 0.5135, 0.6904], ["O", 0.0236, 0.5509, 0.7698], ["O", 0.3324, 0.9679, 0.841], ["O", 0.8277, 0.38, 0.8758], ["O", 0.5668, 0.391, 0.9151], ["O", 0.8383, 0.6627, 0.9663], ["Ga", 0.931, 0.521, 0.8499], ["Ga", 0.5016, 0.5624, 0.7965], ["O", 0.69, 0.4687, 0.7559], ["Ga", 0.7471, 0.671, 0.743], ["O", 0.3899, 0.8059, 0.6623], ["O", 0.3352, 0.555, 0.808], ["O", 0.7016, 0.2437, 0.7655], ["Ga", 0.3184, 0.0034, 0.7051], ["Ge", 0.6121, 0.2881, 0.7393], ["O", 0.8509, 0.8562, 0.729], ["O", 0.6659, 0.3555, 0.6181], ["O", 0.7771, 0.7641, 0.9157], ["Ga", 0.9527, 0.1938, 0.6792], ["O", 0.1719, 0.8589, 0.763], ["Ge", 0.8023, 0.891, 0.9413], ["O", 0.6695, 0.8331, 0.6184], ["Ga", 0.1529, 0.5266, 0.7958], ["Ga", 0.9262, 0.3233, 0.9009], ["O", 0.3611, 0.1942, 0.9635], ["Ga", 0.2107, 0.2106, 0.703], ["Ge", 0.7911, 0.5121, 0.6972], ["O", 0.5857, 0.6766, 0.764], ["O", 0.0428, 0.4305, 0.8302], ["Ge", 0.2517, 0.7805, 0.8473], ["O", 0.3499, 0.5572, 0.6712], ["O", 0.4925, 0.0043, 0.6178], ["O", 0.841, 0.1804, 0.9678], ["O", 0.6633, 0.5683, 0.7089], ["O", 0.9677, 0.214, 0.8771], ["O", 0.161, 0.3427, 0.9648], ["O", 0.9173, 0.3329, 0.6717], ["Ge", 0.0378, 0.8898, 0.7798], ["O", 0.3738, 0.7374, 0.8621], ["O", 0.2664, 0.4128, 0.8623], ["Ge", 0.9915, 0.6769, 0.9489], ["O", 0.2396, 0.1365, 0.862], ["O", 0.6597, 0.3363, 0.9672], ["O", 0.9951, 0.5081, 0.6168], ["O", 0.5054, 0.4931, 0.966], ["O", 0.8032, 0.6628, 0.6177], ["O", 0.7902, 0.4968, 0.6603], ["Ge", 0.1699, 0.1788, 0.631], ["Ge", 0.3241, 0.6878, 0.6927], ["O", 0.077, 0.6985, 0.8609], ["O", 0.3152, 0.6556, 0.9644], ["O", 0.8299, 0.1953, 0.6181], ["O", 0.316, 0.1673, 0.6167], ["O", 0.1917, 0.8448, 0.6192], ["O", 0.5006, 0.5049, 0.6158], ["O", 0.8045, 0.4937, 0.8197], ["O", 0.5012, 0.9962, 0.7956], ["O", 0.0585, 0.163, 0.8271], ["O", 0.9368, 0.6366, 0.7184], ["Ga", 0.4737, 0.6615, 0.6388], ["O", 0.5728, 0.6202, 0.8371], ["Ge", 0.5182, 0.3507, 0.9498], ["Ge", 0.6303, 0.4848, 0.6409], ["Ge", 0.6967, 0.1018, 0.9436], ["O", 0.6291, 0.6584, 0.6586], ["O", 0.7469, 0.2466, 0.9205], ["O", 0.0028, 0.5238, 0.9649], ["Ge", 0.5101, 0.7752, 0.747], ["Ga", 0.8433, 0.5225, 0.7813], ["O", 0.4337, 0.1529, 0.731], ["Ga", 0.1092, 0.6745, 0.7363], ["O", 0.1712, 0.5536, 0.716], ["O", 0.3421, 0.0361, 0.6671], ["O", 0.5336, 0.0187, 0.9632], ["O", 0.8748, 0.7193, 0.7757]]}, "structure_after_r2scan": {"lattice_angstrom": [[9.228, 5.328, 0.0], [-9.228, 5.328, 0.0], [0.0, 0.0, 47.06]], "sites_fractional": [["Si", 0.0006, 0.502, 0.5827], ["Si", 0.1724, 0.8333, 0.5845], ["Si", 0.9987, 0.9998, 0.582], ["Si", 0.1647, 0.3339, 0.5806], ["Si", 0.3349, 0.6659, 0.5817], ["Si", 0.331, 0.1657, 0.5814], ["Si", 0.4986, 0.4998, 0.5807], ["Si", 0.6673, 0.834, 0.5831], ["Si", 0.4999, 0.0007, 0.5829], ["Si", 0.6651, 0.3354, 0.5821], ["Si", 0.8284, 0.6633, 0.5826], ["Si", 0.8331, 0.1724, 0.584], ["C", 0.1681, 0.6679, 0.5695], ["C", 0.3334, 0.0003, 0.5693], ["C", 0.1646, 0.1652, 0.5682], ["C", 0.3326, 0.499, 0.5681], ["C", 0.502, 0.8353, 0.5693], ["C", 0.4981, 0.3325, 0.5689], ["C", 0.6658, 0.6678, 0.5684], ["C", 0.8329, 0.0023, 0.5704], ["C", 0.6653, 0.168, 0.5698], ["C", 0.8322, 0.5005, 0.5689], ["C", 0.0006, 0.8317, 0.5713], ["C", 0.9993, 0.3349, 0.5687], ["Si", 0.1668, 0.667, 0.5292], ["Si", 0.3332, 0.9996, 0.5291], ["Si", 0.1659, 0.166, 0.5284], ["Si", 0.3331, 0.4999, 0.5284], ["Si", 0.5008, 0.8339, 0.5291], ["Si", 0.4998, 0.3329, 0.5286], ["Si", 0.6665, 0.667, 0.5287], ["Si", 0.833, 0.0006, 0.5294], ["Si", 0.6664, 0.1669, 0.5293], ["Si", 0.8331, 0.5001, 0.529], ["Si", 0.0003, 0.8326, 0.5296], ["Si", 0.9995, 0.3335, 0.5289], ["C", 0.1667, 0.5, 0.5156], ["C", 0.3333, 0.8333, 0.5156], ["C", 0.1667, 1.0, 0.5156], ["C", 0.3333, 0.3333, 0.5156], ["C", 0.5, 0.6667, 0.5156], ["C", 0.5, 0.1667, 0.5156], ["C", 0.6667, 0.5, 0.5156], ["C", 0.8333, 0.8333, 0.5156], ["C", 0.6667, 1.0, 0.5156], ["C", 0.8333, 0.3333, 0.5156], ["C", 0.0, 0.6667, 0.5156], ["C", 0.0, 0.1667, 0.5156], ["Si", 0.1667, 0.5, 0.4753], ["Si", 0.3333, 0.8333, 0.4753], ["Si", 0.1667, 1.0, 0.4753], ["Si", 0.3333, 0.3333, 0.4753], ["Si", 0.5, 0.6667, 0.4753], ["Si", 0.5, 0.1667, 0.4753], ["Si", 0.6667, 0.5, 0.4753], ["Si", 0.8333, 0.8333, 0.4753], ["Si", 0.6667, 1.0, 0.4753], ["Si", 0.8333, 0.3333, 0.4753], ["Si", 0.0, 0.6667, 0.4753], ["Si", 0.0, 0.1667, 0.4753], ["C", 0.1667, 0.6667, 0.4619], ["C", 0.3333, 0.0, 0.4619], ["C", 0.1667, 0.1667, 0.4619], ["C", 0.3333, 0.5, 0.4619], ["C", 0.5, 0.8333, 0.4619], ["C", 0.5, 0.3333, 0.4619], ["C", 0.6667, 0.6667, 0.4619], ["C", 0.8333, 0.0, 0.4619], ["C", 0.6667, 0.1667, 0.4619], ["C", 0.8333, 0.5, 0.4619], ["C", 0.0, 0.8333, 0.4619], ["C", 0.0, 0.3333, 0.4619], ["Si", 0.1667, 0.6667, 0.4218], ["Si", 0.3333, 0.0, 0.4218], ["Si", 0.1667, 0.1667, 0.4218], ["Si", 0.3333, 0.5, 0.4218], ["Si", 0.5, 0.8333, 0.4218], ["Si", 0.5, 0.3333, 0.4218], ["Si", 0.6667, 0.6667, 0.4218], ["Si", 0.8333, 0.0, 0.4218], ["Si", 0.6667, 0.1667, 0.4218], ["Si", 0.8333, 0.5, 0.4218], ["Si", 0.0, 0.8333, 0.4218], ["Si", 0.0, 0.3333, 0.4218], ["C", 1.0, 0.5, 0.4086], ["C", 0.1667, 0.8333, 0.4086], ["C", 0.0, 0.0, 0.4086], ["C", 0.1667, 0.3333, 0.4086], ["C", 0.3333, 0.6667, 0.4086], ["C", 0.3333, 0.1667, 0.4086], ["C", 0.5, 0.5, 0.4086], ["C", 0.6667, 0.8333, 0.4086], ["C", 0.5, 1.0, 0.4086], ["C", 0.6667, 0.3333, 0.4086], ["C", 0.8333, 0.6667, 0.4086], ["C", 0.8333, 0.1667, 0.4086], ["Si", 1.0, 0.5, 0.3683], ["Si", 0.1667, 0.8333, 0.3683], ["Si", 0.0, 0.0, 0.3683], ["Si", 0.1667, 0.3333, 0.3683], ["Si", 0.3333, 0.6667, 0.3683], ["Si", 0.3333, 0.1667, 0.3683], ["Si", 0.5, 0.5, 0.3683], ["Si", 0.6667, 0.8333, 0.3683], ["Si", 0.5, 1.0, 0.3683], ["Si", 0.6667, 0.3333, 0.3683], ["Si", 0.8333, 0.6667, 0.3683], ["Si", 0.8333, 0.1667, 0.3683], ["C", 0.1667, 0.6667, 0.3549], ["C", 0.3333, 0.0, 0.3549], ["C", 0.1667, 0.1667, 0.3549], ["C", 0.3333, 0.5, 0.3549], ["C", 0.5, 0.8333, 0.3549], ["C", 0.5, 0.3333, 0.3549], ["C", 0.6667, 0.6667, 0.3549], ["C", 0.8333, 0.0, 0.3549], ["C", 0.6667, 0.1667, 0.3549], ["C", 0.8333, 0.5, 0.3549], ["C", 0.0, 0.8333, 0.3549], ["C", 0.0, 0.3333, 0.3549], ["H", 0.1667, 0.6667, 0.3322], ["H", 0.3333, 0.0, 0.3322], ["H", 0.1667, 0.1667, 0.3322], ["H", 0.3333, 0.5, 0.3322], ["H", 0.5, 0.8333, 0.3322], ["H", 0.5, 0.3333, 0.3322], ["H", 0.6667, 0.6667, 0.3322], ["H", 0.8333, 0.0, 0.3322], ["H", 0.6667, 0.1667, 0.3322], ["H", 0.8333, 0.5, 0.3322], ["H", 0.0, 0.8333, 0.3322], ["H", 0.0, 0.3333, 0.3322], ["Si", 0.9996, 0.5017, 0.0012], ["Si", 0.1655, 0.832, 0.9995], ["Si", 0.9923, 0.994, 0.9979], ["Si", 0.1668, 0.333, 0.999], ["Si", 0.3311, 0.6638, 0.9987], ["Si", 0.3366, 0.1693, 0.9982], ["Si", 0.4997, 0.4983, 0.0004], ["Si", 0.6649, 0.8293, 0.0009], ["Si", 0.5066, 0.0017, 0.9984], ["Si", 0.666, 0.3324, 0.0018], ["Si", 0.8323, 0.6645, 0.0013], ["Si", 0.8355, 0.1683, 0.0023], ["C", 0.1669, 0.6674, 0.0135], ["C", 0.3357, 0.0001, 0.0107], ["C", 0.1641, 0.1624, 0.0107], ["C", 0.3337, 0.4993, 0.0131], ["C", 0.4984, 0.8318, 0.0122], ["C", 0.4989, 0.3322, 0.0143], ["C", 0.6664, 0.6645, 0.0138], ["C", 0.8319, 0.9981, 0.0137], ["C", 0.6671, 0.1663, 0.0141], ["C", 0.8332, 0.499, 0.0141], ["C", 0.9997, 0.8334, 0.0131], ["C", 0.0022, 0.336, 0.0136], ["Si", 0.1669, 0.6668, 0.0534], ["Si", 0.334, 0.0, 0.0525], ["Si", 0.1661, 0.1655, 0.0524], ["Si", 0.3334, 0.4998, 0.0531], ["Si", 0.4992, 0.833, 0.053], ["Si", 0.4992, 0.3329, 0.0537], ["Si", 0.6665, 0.666, 0.0537], ["Si", 0.8334, 0.9993, 0.0536], ["Si", 0.6661, 0.1661, 0.0538], ["Si", 0.8334, 0.4998, 0.054], ["Si", 0.0, 0.8338, 0.0533], ["Si", 0.0009, 0.3345, 0.0537], ["C", 0.1667, 0.5, 0.0668], ["C", 0.3333, 0.8333, 0.0668], ["C", 0.1667, 1.0, 0.0668], ["C", 0.3333, 0.3333, 0.0668], ["C", 0.5, 0.6667, 0.0668], ["C", 0.5, 0.1667, 0.0668], ["C", 0.6667, 0.5, 0.0668], ["C", 0.8333, 0.8333, 0.0668], ["C", 0.6667, 1.0, 0.0668], ["C", 0.8333, 0.3333, 0.0668], ["C", 0.0, 0.6667, 0.0668], ["C", 0.0, 0.1667, 0.0668], ["Si", 0.1667, 0.5, 0.107], ["Si", 0.3333, 0.8333, 0.107], ["Si", 0.1667, 1.0, 0.107], ["Si", 0.3333, 0.3333, 0.107], ["Si", 0.5, 0.6667, 0.107], ["Si", 0.5, 0.1667, 0.107], ["Si", 0.6667, 0.5, 0.107], ["Si", 0.8333, 0.8333, 0.107], ["Si", 0.6667, 1.0, 0.107], ["Si", 0.8333, 0.3333, 0.107], ["Si", 0.0, 0.6667, 0.107], ["Si", 0.0, 0.1667, 0.107], ["C", 0.1667, 0.6667, 0.1204], ["C", 0.3333, 0.0, 0.1204], ["C", 0.1667, 0.1667, 0.1204], ["C", 0.3333, 0.5, 0.1204], ["C", 0.5, 0.8333, 0.1204], ["C", 0.5, 0.3333, 0.1204], ["C", 0.6667, 0.6667, 0.1204], ["C", 0.8333, 0.0, 0.1204], ["C", 0.6667, 0.1667, 0.1204], ["C", 0.8333, 0.5, 0.1204], ["C", 0.0, 0.8333, 0.1204], ["C", 0.0, 0.3333, 0.1204], ["Si", 0.1667, 0.6667, 0.1605], ["Si", 0.3333, 0.0, 0.1605], ["Si", 0.1667, 0.1667, 0.1605], ["Si", 0.3333, 0.5, 0.1605], ["Si", 0.5, 0.8333, 0.1605], ["Si", 0.5, 0.3333, 0.1605], ["Si", 0.6667, 0.6667, 0.1605], ["Si", 0.8333, 0.0, 0.1605], ["Si", 0.6667, 0.1667, 0.1605], ["Si", 0.8333, 0.5, 0.1605], ["Si", 0.0, 0.8333, 0.1605], ["Si", 0.0, 0.3333, 0.1605], ["C", 1.0, 0.5, 0.1738], ["C", 0.1667, 0.8333, 0.1738], ["C", 0.0, 0.0, 0.1738], ["C", 0.1667, 0.3333, 0.1738], ["C", 0.3333, 0.6667, 0.1738], ["C", 0.3333, 0.1667, 0.1738], ["C", 0.5, 0.5, 0.1738], ["C", 0.6667, 0.8333, 0.1738], ["C", 0.5, 1.0, 0.1738], ["C", 0.6667, 0.3333, 0.1738], ["C", 0.8333, 0.6667, 0.1738], ["C", 0.8333, 0.1667, 0.1738], ["Si", 1.0, 0.5, 0.214], ["Si", 0.1667, 0.8333, 0.214], ["Si", 0.0, 0.0, 0.214], ["Si", 0.1667, 0.3333, 0.214], ["Si", 0.3333, 0.6667, 0.214], ["Si", 0.3333, 0.1667, 0.214], ["Si", 0.5, 0.5, 0.214], ["Si", 0.6667, 0.8333, 0.214], ["Si", 0.5, 1.0, 0.214], ["Si", 0.6667, 0.3333, 0.214], ["Si", 0.8333, 0.6667, 0.214], ["Si", 0.8333, 0.1667, 0.214], ["C", 0.1667, 0.6667, 0.2274], ["C", 0.3333, 0.0, 0.2274], ["C", 0.1667, 0.1667, 0.2274], ["C", 0.3333, 0.5, 0.2274], ["C", 0.5, 0.8333, 0.2274], ["C", 0.5, 0.3333, 0.2274], ["C", 0.6667, 0.6667, 0.2274], ["C", 0.8333, 0.0, 0.2274], ["C", 0.6667, 0.1667, 0.2274], ["C", 0.8333, 0.5, 0.2274], ["C", 0.0, 0.8333, 0.2274], ["C", 0.0, 0.3333, 0.2274], ["H", 0.1667, 0.6667, 0.2501], ["H", 0.3333, 0.0, 0.2501], ["H", 0.1667, 0.1667, 0.2501], ["H", 0.3333, 0.5, 0.2501], ["H", 0.5, 0.8333, 0.2501], ["H", 0.5, 0.3333, 0.2501], ["H", 0.6667, 0.6667, 0.2501], ["H", 0.8333, 0.0, 0.2501], ["H", 0.6667, 0.1667, 0.2501], ["H", 0.8333, 0.5, 0.2501], ["H", 0.0, 0.8333, 0.2501], ["H", 0.0, 0.3333, 0.2501], ["Ge", 0.4097, 0.1071, 0.8629], ["O", 0.1501, 0.0076, 0.708], ["O", 0.1312, 0.3402, 0.7727], ["Ge", 0.6496, 0.4675, 0.8371], ["Ge", 0.8784, 0.7274, 0.8902], ["Ga", 0.0168, 0.1508, 0.7878], ["O", 0.6617, 0.8174, 0.9663], ["O", 0.1449, 0.1968, 0.6656], ["O", 0.6467, 0.9396, 0.7472], ["O", 0.3557, 0.7066, 0.7622], ["Ge", 0.677, 0.0533, 0.7769], ["O", 0.7556, 0.9976, 0.9228], ["O", 0.559, 0.2987, 0.8566], ["O", 0.8276, 0.0815, 0.7956], ["O", 0.0777, 0.884, 0.8172], ["O", 0.1479, 0.8193, 0.9643], ["O", 0.7884, 0.579, 0.8665], ["Ge", 0.087, 0.9974, 0.8449], ["O", 0.1649, 0.321, 0.6155], ["O", 0.498, 0.0979, 0.8923], ["Ga", 0.6507, 0.2915, 0.8947], ["Ge", 0.9504, 0.9014, 0.6974], ["O", 0.0067, 0.0092, 0.6181], ["Ga", 0.1767, 0.3822, 0.7341], ["O", 0.2286, 0.7051, 0.811], ["O", 0.94, 0.7973, 0.6684], ["Ga", 0.1735, 0.4945, 0.9468], ["Ga", 0.4009, 0.5682, 0.8475], ["O", 0.7172, 0.3105, 0.7076], ["O", 0.8666, 0.9893, 0.6795], ["Ga", 0.8618, 0.3559, 0.6378], ["O", 0.0536, 0.2134, 0.7156], ["O", 0.0685, 0.0337, 0.7698], ["Ga", 0.3361, 0.8425, 0.7838], ["O", 0.3458, 0.6636, 0.6157], ["Ga", 0.8124, 0.805, 0.6423], ["O", 0.5559, 0.4007, 0.8038], ["O", 0.4921, 0.6996, 0.7118], ["O", 0.2719, 0.796, 0.712], ["O", 0.9626, 0.8906, 0.8706], ["O", 0.9837, 0.6809, 0.9129], ["Ge", 0.3513, 0.9115, 0.6416], ["Ge", 0.1002, 0.297, 0.8522], ["O", 0.5011, 0.3721, 0.6658], ["O", 0.9639, 0.9703, 0.9626], ["O", 0.0996, 0.4629, 0.9123], ["O", 0.3427, 0.3744, 0.7183], ["Ga", 0.4935, 0.5066, 0.6897], ["O", 0.0346, 0.5326, 0.7703], ["O", 0.351, 0.9516, 0.8416], ["O", 0.8352, 0.3628, 0.8758], ["O", 0.5669, 0.3785, 0.9149], ["O", 0.8389, 0.6604, 0.966], ["Ga", 0.9437, 0.507, 0.8512], ["Ga", 0.5124, 0.5393, 0.7961], ["O", 0.701, 0.4467, 0.7562], ["Ga", 0.7603, 0.6499, 0.7427], ["O", 0.4, 0.8011, 0.6629], ["O", 0.3468, 0.5335, 0.8078], ["O", 0.7199, 0.2243, 0.7642], ["Ga", 0.323, 0.9884, 0.7053], ["Ge", 0.6225, 0.2667, 0.7394], ["O", 0.8652, 0.8363, 0.7295], ["O", 0.6656, 0.3495, 0.6176], ["O", 0.7765, 0.759, 0.9151], ["Ga", 0.956, 0.1862, 0.6803], ["O", 0.1799, 0.8375, 0.7632], ["Ge", 0.8028, 0.8846, 0.9417], ["O", 0.6703, 0.8254, 0.6187], ["Ga", 0.1644, 0.5078, 0.7965], ["Ga", 0.9325, 0.3078, 0.9019], ["O", 0.3611, 0.1908, 0.9634], ["Ga", 0.217, 0.2008, 0.7014], ["Ge", 0.7952, 0.4917, 0.6966], ["O", 0.595, 0.652, 0.7634], ["O", 0.0559, 0.4138, 0.8308], ["Ge", 0.2666, 0.7635, 0.8474], ["O", 0.3565, 0.5481, 0.6707], ["O", 0.4962, 0.0002, 0.6179], ["O", 0.8423, 0.175, 0.9679], ["O", 0.6704, 0.5501, 0.709], ["O", 0.9783, 0.1999, 0.8782], ["O", 0.1613, 0.3391, 0.9648], ["O", 0.9257, 0.3274, 0.6716], ["Ge", 0.047, 0.8692, 0.7801], ["O", 0.3882, 0.7182, 0.8613], ["O", 0.2796, 0.392, 0.8619], ["Ge", 0.9928, 0.6727, 0.9496], ["O", 0.2477, 0.1113, 0.8629], ["O", 0.661, 0.334, 0.967], ["O", 0.9964, 0.5041, 0.6167], ["O", 0.507, 0.4904, 0.9655], ["O", 0.8036, 0.6542, 0.6177], ["O", 0.797, 0.4876, 0.6598], ["Ge", 0.1674, 0.1723, 0.6301], ["Ge", 0.3326, 0.6771, 0.6924], ["O", 0.0927, 0.6832, 0.8612], ["O", 0.3167, 0.6538, 0.9643], ["O", 0.8301, 0.1889, 0.6181], ["O", 0.3149, 0.1627, 0.6167], ["O", 0.195, 0.8396, 0.6195], ["O", 0.5017, 0.5007, 0.616], ["O", 0.8185, 0.4787, 0.8204], ["O", 0.5129, 0.9814, 0.7948], ["O", 0.0703, 0.1456, 0.8279], ["O", 0.9401, 0.6124, 0.7188], ["Ga", 0.4793, 0.6546, 0.6378], ["O", 0.5848, 0.6004, 0.8364], ["Ge", 0.5187, 0.3463, 0.95], ["Ge", 0.6359, 0.4777, 0.6399], ["Ge", 0.6975, 0.0937, 0.9444], ["O", 0.6349, 0.6505, 0.6589], ["O", 0.7551, 0.2425, 0.9215], ["O", 0.0041, 0.5195, 0.9646], ["Ge", 0.5236, 0.7557, 0.747], ["Ga", 0.8537, 0.502, 0.7818], ["O", 0.4446, 0.1273, 0.7325], ["Ga", 0.1148, 0.6548, 0.7361], ["O", 0.1827, 0.5398, 0.7167], ["O", 0.3479, 0.0255, 0.6677], ["O", 0.5335, 0.0148, 0.9631], ["O", 0.8844, 0.6983, 0.7762]]}, "definitions": "The barrier for holes is the channel's valence edge less the insulator's, and that for electrons is the insulator's conduction edge less the channel's. By our own rule, the glass's valence edge passes over one filled level for every 20 anions, which in oxides usually puts it 0.2 to 0.7 eV under the highest, and with nitrogen can put it further. Its conduction edge passes over up to as many empty levels that are spread over fewer than ten atoms.", "run_times": ["r²SCAN and HSE06 on the channel's crystal (8 atoms): 8 s on 16 vCPUs (Intel Xeon).", "melt, quench and vibrations of the glass with PET-MAD, 6 runs (121 atoms): 2,580 to 3,208 s each on 4 vCPUs (AMD EPYC).", "r²SCAN relaxation of the glass in the DFT code, 6 runs (121 atoms): 182 to 1,149 s each on 16 vCPUs (AMD EPYC, Intel Xeon).", "levels of the glass in the DFT code, once with HSE06 and twice with dielectric-dependent PBE0, 6 runs (121 atoms): 630 to 1,525 s each on 16 vCPUs (AMD EPYC, Intel Xeon).", "melt and quench of the insulator on the channel with PET-MAD, 10 runs (290 atoms): 1,014 to 2,062 s each on 16 vCPUs (AMD EPYC, Intel Xeon).", "r²SCAN relaxation of the stack in the DFT code, 10 runs (386 atoms): 185 to 809 s each on 16 vCPUs (Intel Xeon)."]}